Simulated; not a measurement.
{"formula": "LaYAl4", "space_group": "F-43m", "property": "electric field gradients and quadrupole couplings", "method": {"name": "r²SCAN", "program": "dft", "known_error": "In our tests on 74 crystals, 83 quadrupole couplings of various elements lay typically 10% from the measured ones, and within 25% four times in five, though small ones can be far off."}, "notes": ["The gradients are for atoms at rest. Vzz is the tensor's principal value of largest size. A coupling is the size of eQVzz/h, for the isotope's tabulated quadrupole moment Q (Stone, IAEA, INDC(NDS)-0833, 2021)."], "values": {"sites": {"La": {"Vzz_1e21_V_per_m2": 0.0}, "Y": {"Vzz_1e21_V_per_m2": 0.0}, "Al": {"Vzz_1e21_V_per_m2": 1.34, "asymmetry": 0.0, "Vzz_axis": "along ⟨111⟩", "isotope": "27Al", "quadrupole_coupling_size_MHz": 4.74, "highest_NQR_line_MHz": 1.42}}}, "structure": {"cell": {"a": 8.004}, "sites": [["La", "4a", 0, 0, 0], ["Y", "4c", 0.25, 0.25, 0.25], ["Al", "16e", 0.625, 0.625, 0.625]], "relaxed_in": "r²SCAN", "starting_structure": "a calculated one from the Materials Project"}, "ground_state": {"method": "r²SCAN", "program": "dft", "energy_above_hull_meV_per_atom": 28, "magnetic_order": "none"}, "notes_on_the_results": {"notes": ["Among the atoms of Al, Vzz lies along 4 different directions.", "By Löwdin's projections, Al's p orbital along the axis of Vzz holds 0.65 electrons, and the two across it 0.80 each on average. These counts move charge from anions to cations, so they compare only between sites with like neighbours, and to about 0.03 electron. In our tests an imbalance of under 0.2 electron followed the gradient poorly."]}, "run_times": {"this_property": ["r²SCAN single point with electric field gradients, 2 runs (6 atoms): 9 s (11×11×11 k-mesh) and 12 s (15×15×15 k-mesh) on 4 vCPUs (AMD EPYC).", "r²SCAN single point (6 atoms, 9×9×9 k-mesh): 5 s on 4 vCPUs (AMD EPYC).", "Together these used 1.7 vCPU-minutes."]}}